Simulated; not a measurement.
{"series": "Permittivity and gap: perovskite CaTiO₃ with 2 K for Ca in 8 formula units, made neutral, with its cations in a quasi-random order, stress-free", "what_changes": "what makes it neutral", "about": "These values are gathered from the members' own records, and the series may have further members that aren't given here. A pair of members is compared in the methods that have both. The methods disagree on it if two put it in opposite orders, each by more than any stated margin, and it's otherwise too close to tell if one is within that margin. Signs are counted likewise. A percentage is null where the mean size is within the margin. Agreement between methods doesn't show that they're right.", "quantities": [{"quantity": "1000 over the mean static permittivity", "methods_and_checks": ["DFT in VASP at 0 K, in small ordered cells, from structures that the learned potential PET-MAD proposed. Each functional has its own relaxations. A ferroelectric cell's permittivity is that of one frozen domain. So a dopant or strain that makes it more polar can lower it here, and yet raise it at room temperature, by bringing the Curie point nearer. No such permittivity has a check against measurements. Of the checks against measurements that bear on such cells, r²SCAN+rVV10 passed 2 and missed 3, as the members' records say. It missed the check of changes with doping and alloying. A doped cell is one arrangement in one shape of cell, either of which can decide the sign of a change. Undoped CaTiO₃'s permittivity in r²SCAN+rVV10 is about 290 to 590 along its axes, against a measured 170 at room temperature (quoted by Železný and others)."], "members": [{"member": "2 Nb for Ti", "note": "As the cell repeats, its added K and Nb atoms form endless rows of sites under 4 Å apart. Its own record lists a doubt."}, {"member": "2 Ta for Ti", "note": "As the cell repeats, its added K and Ta atoms form endless rows of sites under 4 Å apart. Its own record lists a doubt."}]}, {"quantity": "the permittivity between fields of ±1 MV/cm along the most polarisable axis", "methods_and_checks": ["DFT in VASP at 0 K, in small ordered cells, from structures that the learned potential PET-MAD proposed. Each functional has its own relaxations. Of the checks against measurements that bear on such cells, r²SCAN+rVV10 passed none and missed 1, as the members' records say. A doped cell is one arrangement in one shape of cell, either of which can decide the sign of a change."], "members": [{"member": "2 Nb for Ti", "note": "As the cell repeats, its added K and Nb atoms form endless rows of sites under 4 Å apart. Its own record lists a doubt."}, {"member": "2 Ta for Ti", "note": "As the cell repeats, its added K and Ta atoms form endless rows of sites under 4 Å apart. Its own record lists a doubt."}]}, {"quantity": "the gap, in eV", "methods_and_checks": ["DFT in VASP at 0 K, in small ordered cells, from structures that the learned potential PET-MAD proposed. Each functional has its own relaxations, but for the hybrids and any G₀W₀, which are on the r²SCAN+rVV10 structures. Of the checks against measurements that bear on such cells, HSE06 passed 1 and missed none, as the members' records say. A doped cell is one arrangement in one shape of cell, either of which can decide the sign of a change."], "members": [{"member": "2 Nb for Ti", "note": "As the cell repeats, its added K and Nb atoms form endless rows of sites under 4 Å apart. Its own record lists a doubt.", "r²SCAN+rVV10": 2.68, "PBEsol": 2.28, "LDA": 2.27, "HSE06": 3.8, "dielectric-dependent hybrid": 3.84}, {"member": "2 Ta for Ti", "note": "As the cell repeats, its added K and Ta atoms form endless rows of sites under 4 Å apart. Its own record lists a doubt.", "r²SCAN+rVV10": 2.76, "PBEsol": 2.38, "LDA": 2.36, "HSE06": 3.91, "dielectric-dependent hybrid": 3.96}], "agreement": {"margin": 0.02, "all methods": {"on_each_member's_sign": {"agree": 2, "disagree": 0}, "on_each_pair's_order": {"agree": 1, "disagree": 0}}, "PBEsol against r²SCAN+rVV10": {"on_each_member's_sign": {"agree": 2, "disagree": 0}, "on_each_pair's_order": {"agree": 1, "disagree": 0}, "mean_difference": -0.39, "mean_absolute_difference_as_percent_of_the_mean_size": 14.3}, "LDA against r²SCAN+rVV10": {"on_each_member's_sign": {"agree": 2, "disagree": 0}, "on_each_pair's_order": {"agree": 1, "disagree": 0}, "mean_difference": -0.405, "mean_absolute_difference_as_percent_of_the_mean_size": 14.9, "mean_absolute_difference_in_changes_between_members_as_percent_of_their_mean_size": 12.5}, "HSE06 against r²SCAN+rVV10": {"on_each_member's_sign": {"agree": 2, "disagree": 0}, "on_each_pair's_order": {"agree": 1, "disagree": 0}, "mean_difference": 1.14, "mean_absolute_difference_as_percent_of_the_mean_size": 41.7, "mean_absolute_difference_in_changes_between_members_as_percent_of_their_mean_size": 37.5}, "dielectric-dependent hybrid against r²SCAN+rVV10": {"on_each_member's_sign": {"agree": 2, "disagree": 0}, "on_each_pair's_order": {"agree": 1, "disagree": 0}, "mean_difference": 1.18, "mean_absolute_difference_as_percent_of_the_mean_size": 43.4, "mean_absolute_difference_in_changes_between_members_as_percent_of_their_mean_size": 50.0}}}]}